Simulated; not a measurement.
{"formula": "SrAgIn2", "space_group": "R-3m", "property": "relaxed structure and formation energy", "method": {"name": "r²SCAN", "program": "dft", "known_error": "On alloys and other crystals with few anions or none in our tests, it missed measured formation enthalpies by 0.05 eV per atom and volumes by 1.5% on average. Its competing phases and elements may have used any of our builds. Put on one zero, their energies agreed within 0.13 meV per atom in nine of ten, but about one magnetic run in fifty ended in another state."}, "notes": ["A learned potential took the relaxation's first steps, and DFT finished it. No distortion of lower symmetry was looked for, except any that an order of spins or orbitals brings, so the crystal may be unstable against one.", "The hull is built from a list of measured and predicted phases of these elements, in the same method. Most of those were relaxed by a learned potential and then loosely by DFT, which in a few left the potential's cell as it was.", "In our tests the cohesive energies of 22 transition metals missed by 0.4 eV per atom on average, and a compound carries its elements' errors in proportion.", "The states at the Fermi level are averaged over about 0.1 eV.", "The formation energy is relative to fcc Sr (ferromagnetic in r²SCAN, unlike the real metal; the moments lower that metal by about 8 meV per Sr atom), fcc Ag and tetragonal In."], "values": {"formation_energy_eV_per_atom": -0.375, "energy_above_hull_meV_per_atom": 90, "cohesive_energy_eV_per_atom": 2.74, "band_gap_eV": 0.0, "states_at_fermi_level_per_eV_per_atom": 0.39, "unenhanced_sommerfeld_coefficient_mJ_per_K2_per_mol_of_atoms": 0.92, "density_g_per_cm3": 6.17, "volume_Å3_per_atom": 28.63, "magnetic_order": "none", "dimensions_of_bonding": 3, "is_polar": false, "nearest_neighbours_Å": {"Ag–In": 2.84, "Sr–In": 3.47}, "neighbours": {"Sr": "8 In (6 at 3.47 and 2 at 3.80 Å)", "Ag": "6 In at 2.84 Å", "In": "3 Ag at 2.84 Å, 3 In at 3.18 Å and 4 Sr (3 at 3.47 and 1 at 3.80 Å)"}, "lowest_mixture_of_other_formulas": [{"formula": "SrIn2", "space_group": "P6_3/mmc", "share_of_atoms": 0.75, "formation_energy_eV_per_atom": -0.621, "structure_is_from": "the Materials Project"}, {"formula": "Ag", "share_of_atoms": 0.25}], "energy_above_that_mixture_meV_per_atom": 90}, "structure": {"cell": {"a": 4.715, "c": 17.846}, "sites": [["Sr", "3a", 0, 0, 0], ["Ag", "3b", 0, 0, 0.5], ["In", "6c", 0, 0, 0.2128]], "relaxed_in": "r²SCAN", "before_relaxation": {"source": "a calculated one from the Alexandria database", "space_group": "R-3m", "cell": {"a": 4.796, "c": 17.451}, "sites": [["Sr", "3a", 0, 0, 0], ["Ag", "3b", 0, 0, 0.5], ["In", "6c", 0, 0, 0.2143]]}}, "notes_on_the_results": {"notes": ["Another structure of this formula, one from OQMD in space group Cmcm, lies 67 meV per atom below the crystal. That structure has a formation energy of −0.443 eV per atom and 26.0 Å³ per atom, and is listed with 8 atoms in its primitive cell. On its own mesh of k-points, that structure's gap is zero in r²SCAN.", "No moments survive from a start with parallel spins."]}, "run_times": {"relaxation_and_ground_state": ["The learned potential PET-MAD, first guess at the structure, which DFT may not use (4 atoms): 13 s on 4 vCPUs (AMD EPYC).", "r²SCAN single point, 3 runs (4 atoms): from 3 s (320 k-points, light settings) to 4 s (320 k-points, spin-polarised, light settings) on 4 vCPUs (AMD EPYC), summing to 11 s.", "r²SCAN relaxation (4 atoms, 320 k-points, 4 steps): 5 s on 4 vCPUs (AMD EPYC).", "r²SCAN relaxation (4 atoms, 1,960 k-points, 5 steps): 13 s on 16 vCPUs (Intel Xeon).", "r²SCAN single point with band energies (4 atoms, 500 k-points, bands at 196 k-points): 7 s on 4 vCPUs (AMD EPYC).", "Together these used 5.9 vCPU-minutes."]}}